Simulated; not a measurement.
{"formula": "RbAg2SbS4", "space_group": "P3_221", "property": "relaxed structure and ground state", "method": {"name": "r²SCAN", "program": "dft", "spin_orbit_shift_from": {"band gap": "r²SCAN+SOC", "formation energy": "r²SCAN+SOC"}, "in_general": "The crystal is relaxed with density functional theory in a plane-wave PAW code, using r²SCAN, a meta-GGA functional, with spin. DFT starts from a learned potential's guess (PET-MAD or PET-OMat) where that lies near the starting structure, and from the starting structure too where the guess goes far. A few collinear magnetic orders are tried wherever a moment survives, and the relaxation keeps the starting symmetry unless such an order lowers it. All this is at 0 K, for perfectly ordered crystals, without zero-point energy, spin–orbit coupling, a Hubbard U or long-range dispersion forces."}, "values": {"volume_Å3_per_atom": 26.89, "density_g_per_cm3": 4.25, "formation_energy_eV_per_atom": -0.5, "cohesive_energy_eV_per_atom": 3.11, "band_gap_eV": 1.05, "least_direct_gap_eV": 1.18, "formation_energy_with_spin_orbit_eV_per_atom": -0.496, "band_gap_with_spin_orbit_eV": 1.05, "magnetic_order": "none"}, "structure": {"cell": {"a": 6.668, "c": 16.762}, "sites": [["Rb", "3a", 0.4432, 0, "2/3"], ["Ag", "6c", 0.0925, 0.3977, 0.5726], ["Sb", "3b", 0.2798, 0, "1/6"], ["S", "6c", 0.0229, 0.4987, 0.9469], ["S", "6c", 0.093, 0.7615, 0.5064]], "relaxed_in": "r²SCAN", "starting_structure": "a measured one from the Crystallography Open Database", "before_relaxation": {"space_group": "P3_221", "cell": {"a": 6.63, "c": 16.7}, "sites": [["Rb", "3a", 0.443, 0, "2/3"], ["Ag", "6c", 0.0979, 0.3807, 0.5705], ["Sb", "3b", 0.2782, 0, "1/6"], ["S", "6c", 0.0198, 0.4934, 0.9467], ["S", "6c", 0.0924, 0.7598, 0.5079]]}}, "measured": ["Measured at an unlisted temperature: a = 6.630 Å and c = 16.700 Å (Schimek et al., Journal of Solid State Chemistry, 1996; COD 1509707). The relaxed volume is 1.5% larger. In the measured cell, the relaxed fractional coordinates put every atom within 0.14 Å of its measured place."], "notes_on_the_results": {"notes": ["Relaxed RbAg₂SbS₄: space group P3_221, 24 atoms in the primitive cell, 26.89 Å³ per atom, 4.25 g/cm³", "Neighbours: Rb has 8 S at 3.39 to 3.50 Å. Ag has 4 S at 2.50 to 2.71 Å [AgS₄, with angles of 93 to 142°]. Sb has 4 S at 2.36 Å [SbS₄ tetrahedron]. S1 has 1 Sb at 2.36 Å, 2 Ag at 2.51 and 2.71 Å and 2 Rb at 3.44 and 3.50 Å. S2 has 1 Sb at 2.36 Å, 2 Ag at 2.50 and 2.67 Å and 2 Rb at 3.39 and 3.46 Å. The shortest Ag–Sb distance is 3.82 Å and Rb–Ag 3.83 Å.", "DFT ends in this structure both from the starting structure and from a learned potential's guess.", "Formation energy: −0.500 eV per atom, from bcc Rb (space group Im-3m), fcc Ag (space group Fm-3m), rhombohedral Sb (space group R-3m) and orthorhombic S₈ (space group Fddd).", "Magnetism: no moments survive from a start with parallel spins.", "Band gap (r²SCAN): 1.05 eV, indirect, from A to Γ. At their nearest, the two edges' k-points lie 0.19 Å⁻¹ apart. The least direct gap is 1.18 eV, at Γ.", "Band gap in r²SCAN, with spin–orbit coupling: 1.05 eV, against 1.05 eV without it. With it the least direct gap is 1.16 eV.", "In r²SCAN the coupling raises the formation energy by 0.004 eV per atom, to −0.496."]}, "run_times": {"this_calculation": ["r²SCAN single point, 2 runs (24 atoms, 36 k-points, spin-polarised): 10 to 13 s each on 16 vCPUs (AMD EPYC).", "r²SCAN single point, 2 runs (24 atoms): 9 s (9 k-points) and 25 s (72 k-points) on 4 vCPUs (AMD EPYC).", "r²SCAN relaxation (24 atoms, 36 k-points, 5 steps): 12 s on 16 vCPUs (AMD EPYC).", "r²SCAN relaxation (24 atoms, 9 k-points, 4 steps): 12 s on 4 vCPUs (AMD EPYC).", "r²SCAN single point with band energies (24 atoms, 36 k-points, bands at 14 k-points): 11 s on 16 vCPUs (AMD EPYC).", "r²SCAN single point with band energies (24 atoms, 36 k-points, bands at 6 k-points): 20 s on 4 vCPUs (AMD EPYC).", "r²SCAN+SOC single point with band energies (24 atoms, 9 k-points, bands at 9 k-points): 22 s on 16 vCPUs (AMD EPYC).", "Together these used 23 vCPU-minutes."]}}